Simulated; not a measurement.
{"formula": "Li2ZrSe3", "space_group": "C2/m", "property": "band gap", "method": {"name": "HSE06, without phonons or spin–orbit coupling, but for the values that name the coupling", "program": "dft", "known_error": "In our tests on 150 semiconductors to which it gave 1 to 4 eV, HSE06 missed the measured gap by 0.3 eV on average, and was up to about 1 eV too narrow in ionic ones."}, "notes": ["The change that spin–orbit coupling makes to the gap is from HSE06 made self-consistent with it.", "In our tests on 16 gaps under 4 eV, HSE06 with the coupling was 0.2 eV narrower than measured on average, and it can be 1 eV narrower in an ionic crystal.", "Coordinates of k are in the reciprocal axes of the conventional cell."], "values": {"band_gap_eV": 1.73, "gap_type": "indirect", "valence_top_at": "Γ", "conduction_bottom_at": "zone-boundary point k = (0, 1, 0)", "least_direct_gap_eV": 1.81, "least_direct_gap_at": "zone-boundary point k = (0, 1, 0)", "band_gap_with_spin_orbit_eV": 1.58, "least_direct_gap_with_spin_orbit_eV": 1.8}, "structure": {"cell": {"a": 6.715, "b": 11.627, "c": 6.762, "beta": 109.43}, "sites": [["Li", "2a", 0, 0, 0], ["Li", "2d", 0, 0.5, 0.5], ["Li", "4g", 0, 0.3318, 0], ["Zr", "4h", 0, 0.1668, 0.5], ["Se", "4i", 0.2365, 0, 0.7455], ["Se", "8j", 0.247, 0.1721, 0.2578]], "relaxed_in": "r²SCAN", "starting_structure": "a calculated one from the Alexandria database"}, "ground_state": {"method": "r²SCAN", "program": "dft", "energy_above_hull_meV_per_atom": 0, "band_gap_eV": 1.34, "magnetic_order": "none"}, "run_times": {"this_property": ["HSE06 single point with band energies, 2 runs (12 atoms, bands at 5 k-points): 11 s (3×3×3 k-mesh) and 41 s (63 k-points) on 16 vCPUs.", "r²SCAN+SOC single point with band energies (12 atoms, 3×3×3 k-mesh, with a search for the band edges over many further k-points): 6 s on 16 vCPUs (AMD EPYC).", "HSE06+SOC single point with band energies (12 atoms, 3×3×3 k-mesh, bands at 1 k-point): 53 s on 16 vCPUs (AMD EPYC).", "Together these used 30 vCPU-minutes."]}}